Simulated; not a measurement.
{"series": "Wet etching by HF, with 1 further water molecule: Si(SiH₃)–SiH₃, with OH or F on the centre", "what_changes": "the number of F groups on the centre", "about": "These values are gathered from the members' own records, and the series may have further members that aren't given here. A pair of members is compared in the methods that have both. The methods disagree on it if two put it in opposite orders, each by more than any stated margin, and it's otherwise too close to tell if one is within that margin. Signs are counted likewise. A percentage is null where the mean size is within the margin. Agreement between methods doesn't show that they're right.", "quantities": [{"quantity": "the free-energy barrier at 25 °C, in kJ/mol, as the largest rise from the separate reactants, their complex or an intermediate", "methods_and_checks": ["Each cluster is a free molecule, whose name gives the bond that breaks after a dash, or as atoms 1 and 2 of its SMILES, and one step's rate isn't a film's etch rate. The functionals' values are def2-TZVPD single points by PySCF 2.15.1, in SMD water unless another continuum is named, on B3LYP-D4's structures, which a learned potential proposed, and with B3LYP-D4's vibrations. Any CCSD(T) is Psi4 1.11's DLPNO, with MP2's correction to the basis limit and ωB97M-V's solvation. The separate reactants are the cluster alone, and the etchant with its waters, each at 1 mol/L but for water, which is pure. Every method's barrier is along the path whose top is the lowest found by ωB97M-V, though it may start from a minimum beside that path, and every method's highest free energy is on that same path, which needn't be the lowest by the other methods. These calculations missed their check against measurements. ωB97M-V's barriers are 13 kJ/mol (17%) off on average for molecules in water, and order 49 of 53 clearly different pairs rightly, but its differences are about as far off as the measured ones are large. Against films' etch rates it's 27 kJ/mol (30%) off for Si, Ge and their compounds, and 44 (54%) too low for metals' oxides. It orders only 24 of 35 clear pairs of films rightly, and wrongly makes nitride faster than silica in dilute HF, and Ge slower than Si in H₂O₂."], "members": [{"member": "Si(SiH₃)(OH)₂–SiH₃", "note": "Associative.", "ωB97M-V": 88.6, "PBE0-D3(BJ)": 93.6, "r²SCAN-D4": 85.2, "LC-ωPBE-D3(BJ)": 108.0, "CCSD(T)": 101.5, "ωB97M-V in C-PCM": 102.6}, {"member": "Si(SiH₃)F₂–SiH₃", "note": "Direct.", "ωB97M-V": 114.1, "PBE0-D3(BJ)": 117.9, "r²SCAN-D4": 106.3, "LC-ωPBE-D3(BJ)": 129.1, "CCSD(T)": 129.5, "ωB97M-V in C-PCM": 137.0}], "agreement": {"margin": 4.0, "all methods": {"on_each_member's_sign": {"agree": 2, "disagree": 0}, "on_each_pair's_order": {"agree": 1, "disagree": 0}}, "PBE0-D3(BJ) against ωB97M-V": {"on_each_member's_sign": {"agree": 2, "disagree": 0}, "on_each_pair's_order": {"agree": 1, "disagree": 0}, "mean_difference": 4.4, "mean_absolute_difference_as_percent_of_the_mean_size": 4.3, "mean_absolute_difference_in_changes_between_members_as_percent_of_their_mean_size": 4.7}, "r²SCAN-D4 against ωB97M-V": {"on_each_member's_sign": {"agree": 2, "disagree": 0}, "on_each_pair's_order": {"agree": 1, "disagree": 0}, "mean_difference": -5.6, "mean_absolute_difference_as_percent_of_the_mean_size": 5.5, "mean_absolute_difference_in_changes_between_members_as_percent_of_their_mean_size": 17.3}, "LC-ωPBE-D3(BJ) against ωB97M-V": {"on_each_member's_sign": {"agree": 2, "disagree": 0}, "on_each_pair's_order": {"agree": 1, "disagree": 0}, "mean_difference": 17.2, "mean_absolute_difference_as_percent_of_the_mean_size": 17.0, "mean_absolute_difference_in_changes_between_members_as_percent_of_their_mean_size": 17.3}, "CCSD(T) against ωB97M-V": {"on_each_member's_sign": {"agree": 2, "disagree": 0}, "on_each_pair's_order": {"agree": 1, "disagree": 0}, "mean_difference": 14.2, "mean_absolute_difference_as_percent_of_the_mean_size": 14.0, "mean_absolute_difference_in_changes_between_members_as_percent_of_their_mean_size": 9.8}, "ωB97M-V in C-PCM against ωB97M-V": {"on_each_member's_sign": {"agree": 2, "disagree": 0}, "on_each_pair's_order": {"agree": 1, "disagree": 0}, "mean_difference": 18.5, "mean_absolute_difference_as_percent_of_the_mean_size": 18.2, "mean_absolute_difference_in_changes_between_members_as_percent_of_their_mean_size": 34.9}}}, {"quantity": "the path's highest free energy above the separate reactants at 25 °C, in kJ/mol", "methods_and_checks": ["Each cluster is a free molecule, whose name gives the bond that breaks after a dash, or as atoms 1 and 2 of its SMILES, and one step's rate isn't a film's etch rate. The functionals' values are def2-TZVPD single points by PySCF 2.15.1, in SMD water unless another continuum is named, on B3LYP-D4's structures, which a learned potential proposed, and with B3LYP-D4's vibrations. Any CCSD(T) is Psi4 1.11's DLPNO, with MP2's correction to the basis limit and ωB97M-V's solvation. The separate reactants are the cluster alone, and the etchant with its waters, each at 1 mol/L but for water, which is pure. Every method's barrier is along the path whose top is the lowest found by ωB97M-V, though it may start from a minimum beside that path, and every method's highest free energy is on that same path, which needn't be the lowest by the other methods. These calculations missed their check against measurements. ωB97M-V's barriers are 13 kJ/mol (17%) off on average for molecules in water, and order 49 of 53 clearly different pairs rightly, but its differences are about as far off as the measured ones are large. Against films' etch rates it's 27 kJ/mol (30%) off for Si, Ge and their compounds, and 44 (54%) too low for metals' oxides. It orders only 24 of 35 clear pairs of films rightly, and wrongly makes nitride faster than silica in dilute HF, and Ge slower than Si in H₂O₂."], "members": [{"member": "Si(SiH₃)(OH)₂–SiH₃", "ωB97M-V": 88.6, "PBE0-D3(BJ)": 93.6, "r²SCAN-D4": 85.2, "LC-ωPBE-D3(BJ)": 108.0, "CCSD(T)": 101.5, "ωB97M-V in C-PCM": 102.6}, {"member": "Si(SiH₃)F₂–SiH₃", "ωB97M-V": 114.1, "PBE0-D3(BJ)": 117.9, "r²SCAN-D4": 106.3, "LC-ωPBE-D3(BJ)": 129.1, "CCSD(T)": 129.5, "ωB97M-V in C-PCM": 137.0}], "agreement": {"margin": 4.0, "all methods": {"on_each_member's_sign": {"agree": 2, "disagree": 0}, "on_each_pair's_order": {"agree": 1, "disagree": 0}}, "PBE0-D3(BJ) against ωB97M-V": {"on_each_member's_sign": {"agree": 2, "disagree": 0}, "on_each_pair's_order": {"agree": 1, "disagree": 0}, "mean_difference": 4.4, "mean_absolute_difference_as_percent_of_the_mean_size": 4.3, "mean_absolute_difference_in_changes_between_members_as_percent_of_their_mean_size": 4.7}, "r²SCAN-D4 against ωB97M-V": {"on_each_member's_sign": {"agree": 2, "disagree": 0}, "on_each_pair's_order": {"agree": 1, "disagree": 0}, "mean_difference": -5.6, "mean_absolute_difference_as_percent_of_the_mean_size": 5.5, "mean_absolute_difference_in_changes_between_members_as_percent_of_their_mean_size": 17.3}, "LC-ωPBE-D3(BJ) against ωB97M-V": {"on_each_member's_sign": {"agree": 2, "disagree": 0}, "on_each_pair's_order": {"agree": 1, "disagree": 0}, "mean_difference": 17.2, "mean_absolute_difference_as_percent_of_the_mean_size": 17.0, "mean_absolute_difference_in_changes_between_members_as_percent_of_their_mean_size": 17.3}, "CCSD(T) against ωB97M-V": {"on_each_member's_sign": {"agree": 2, "disagree": 0}, "on_each_pair's_order": {"agree": 1, "disagree": 0}, "mean_difference": 14.2, "mean_absolute_difference_as_percent_of_the_mean_size": 14.0, "mean_absolute_difference_in_changes_between_members_as_percent_of_their_mean_size": 9.8}, "ωB97M-V in C-PCM against ωB97M-V": {"on_each_member's_sign": {"agree": 2, "disagree": 0}, "on_each_pair's_order": {"agree": 1, "disagree": 0}, "mean_difference": 18.5, "mean_absolute_difference_as_percent_of_the_mean_size": 18.2, "mean_absolute_difference_in_changes_between_members_as_percent_of_their_mean_size": 34.9}}}, {"quantity": "the free energy of the whole reaction with the neutral reagent, between separate molecules with no explicit water at 25 °C, in kJ/mol", "methods_and_checks": ["Each cluster is a free molecule, whose name gives the bond that breaks after a dash, or as atoms 1 and 2 of its SMILES, and one step's rate isn't a film's etch rate. The functionals' values are def2-TZVPD single points by PySCF 2.15.1, in SMD water unless another continuum is named, on B3LYP-D4's structures, which a learned potential proposed, and with B3LYP-D4's vibrations. Any CCSD(T) is Psi4 1.11's DLPNO, with MP2's correction to the basis limit and ωB97M-V's solvation. The separate reactants are the cluster alone, and the etchant with its waters, each at 1 mol/L but for water, which is pure.", "Against eight measured equilibria, ωB97M-V's net reactions are 28 kJ/mol (109%) too favourable for the four in which HF replaces a borate's OH, and 6 (47%) off on average for the rest.", "Against the NBS tables (Wagman et al., J. Phys. Chem. Ref. Data 11, Suppl. 2, 1982), ωB97M-V in SMD hydrates a lone HF 14 kJ/mol (43%) too weakly, and a water 4 kJ/mol (16%) too strongly, which by itself makes the side with HF too high."], "members": [{"member": "Si(SiH₃)(OH)₂–SiH₃", "ωB97M-V": -163.4, "PBE0-D3(BJ)": -140.1, "r²SCAN-D4": -158.7, "LC-ωPBE-D3(BJ)": -147.7, "CCSD(T)": -158.3, "ωB97M-V in C-PCM": -165.0}, {"member": "Si(SiH₃)F₂–SiH₃", "ωB97M-V": -158.3, "PBE0-D3(BJ)": -135.7, "r²SCAN-D4": -154.2, "LC-ωPBE-D3(BJ)": -142.3, "CCSD(T)": -155.2, "ωB97M-V in C-PCM": -159.9}], "agreement": {"margin": 4.0, "all methods": {"on_each_member's_sign": {"agree": 2, "disagree": 0}, "on_each_pair's_order": {"agree": 0, "disagree": 0, "too_close_to_tell": 1}}, "PBE0-D3(BJ) against ωB97M-V": {"on_each_member's_sign": {"agree": 2, "disagree": 0}, "on_each_pair's_order": {"agree": 1, "disagree": 0}, "mean_difference": 23.0, "mean_absolute_difference_as_percent_of_the_mean_size": 14.3, "mean_absolute_difference_in_changes_between_members_as_percent_of_their_mean_size": 13.7}, "r²SCAN-D4 against ωB97M-V": {"on_each_member's_sign": {"agree": 2, "disagree": 0}, "on_each_pair's_order": {"agree": 1, "disagree": 0}, "mean_difference": 4.4, "mean_absolute_difference_as_percent_of_the_mean_size": 2.7, "mean_absolute_difference_in_changes_between_members_as_percent_of_their_mean_size": 11.8}, "LC-ωPBE-D3(BJ) against ωB97M-V": {"on_each_member's_sign": {"agree": 2, "disagree": 0}, "on_each_pair's_order": {"agree": 1, "disagree": 0}, "mean_difference": 15.9, "mean_absolute_difference_as_percent_of_the_mean_size": 9.9, "mean_absolute_difference_in_changes_between_members_as_percent_of_their_mean_size": 5.9}, "CCSD(T) against ωB97M-V": {"on_each_member's_sign": {"agree": 2, "disagree": 0}, "on_each_pair's_order": {"agree": 0, "disagree": 0, "too_close_to_tell": 1}, "mean_difference": 4.1, "mean_absolute_difference_as_percent_of_the_mean_size": 2.5, "mean_absolute_difference_in_changes_between_members_as_percent_of_their_mean_size": 39.2}, "ωB97M-V in C-PCM against ωB97M-V": {"on_each_member's_sign": {"agree": 2, "disagree": 0}, "on_each_pair's_order": {"agree": 1, "disagree": 0}, "mean_difference": -1.6, "mean_absolute_difference_as_percent_of_the_mean_size": 1.0, "mean_absolute_difference_in_changes_between_members_as_percent_of_their_mean_size": 0.0}}}]}